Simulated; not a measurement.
{"formula": "Cr2MnGeN", "space_group": "I4/mcm", "property": "magnetic moments under pressure", "method": {"name": "r²SCAN, from cells of slightly less and more volume with the shape and atoms relaxed, at 0 K", "program": "dft", "known_error": "In our tests of r²SCAN on three strongly magnetic metals, the net moment's fall with pressure was within 12% of the measured one in two of them, but three times too small in YFe₂, and in 29 crystals whose d ln m/d ln V was 1 or more, another meta-GGA found no magnetic order in half, and typically differed by a factor of two in the rest."}, "notes": ["r²SCAN can give V, Cr or Mn moments that are too large, or that the real metal lacks, and may then make it far too soft. In one test, on ten metals in which a third or more of the atoms were of those elements and had at least 1 μB, three bulk moduli were 24 to 43% below the measured ones, and the rest within 18%.", "The remaining notes are on the crystal's structure and ground state.", "r²SCAN can give a metal moments that are too large, or that the real one lacks, and can choose the wrong order.", "r²SCAN puts the magnetic metals Cr, Fe and Co too low in energy beside many of their compounds, so this crystal's energy above the hull may be too high."], "values": {"log_moment_slope_with_log_volume": 2.03, "hydrostatic_bulk_modulus_GPa": 117}, "structure": {"cell": {"a": 5.381, "c": 8.27}, "sites": [["Cr", "8h", 0.1833, 0.6833, 0], ["Mn", "4a", 0, 0, 0.25], ["Ge", "4b", 0, 0.5, 0.25], ["N", "4c", 0, 0, 0]], "relaxed_in": "r²SCAN", "starting_structure": "a calculated one, made by putting other elements into a structure from the Materials Project or the Crystallography Open Database and relaxing it with the learned potential PET-OMat"}, "ground_state": {"method": "r²SCAN", "program": "dft", "energy_above_hull_meV_per_atom": 88, "magnetic_order": "ferrimagnetic"}, "notes_on_the_results": {"notes": ["With 0.5% less and more volume (steps of 0.005 in ln V), and the shape and atoms relaxed, in the same magnetic order, the pressure changes by +0.626 and −0.542 GPa, which is a bulk modulus of 117 GPa. Each 1% of volume changes a by 0.41% and c by 0.18%.", "The integral of the spin density's size, which is 1.72 μB per atom, changes by −0.96% when squeezed and by +1.07% when stretched, so d ln m/d ln V is 2.03. The net moment changes by −0.0378 and +0.0450 μB per formula unit.", "The usual steps of 2%, with a looser tolerance on the forces, were set aside, since their modulus differed from the one that their energies imply. The cause may be numerical, but these results may also hold only for small changes of volume. Even at the small step the two sides' moduli differ by about a tenth or more, so their mean is rough.", "The three cells that give the values were all relaxed in the DFT code. The run times, inputs and messages also cover those of the larger steps."]}, "run_times": {"this_property": ["r²SCAN relaxation in a fixed cell, 7 runs (10 atoms, 9×9×9 k-mesh, spin-polarised): from 10 s (1 step) to 22 s (3 steps) on 16 vCPUs (AMD EPYC), summing to 1.8 min.", "r²SCAN relaxation in a fixed cell, 5 runs (10 atoms, 9×9×9 k-mesh, spin-polarised): from 32 s (2 steps) to 47 s (3 steps) on 4 vCPUs (Intel Xeon), summing to 3.2 min.", "Together these used 41 vCPU-minutes."]}}